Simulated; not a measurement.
{"formula": "TlBiCdF6", "space_group": "P-31c", "property": "electric field gradients and quadrupole couplings", "method": {"name": "r²SCAN", "program": "dft", "known_error": "In our tests on 74 crystals, 83 quadrupole couplings of various elements lay typically 10% from the measured ones, and within 25% four times in five, though small ones can be far off."}, "notes": ["The gradients are for atoms at rest. Vzz is the tensor's principal value of largest size. A coupling is the size of eQVzz/h, for the isotope's tabulated quadrupole moment Q (Stone, IAEA, INDC(NDS)-0833, 2021, and for Bi arXiv:2503.19488). The gradients are calculated with harder PAW data than usual, which can change the gradients at elements other than Bi by about a tenth.", "Spin–orbit coupling is left out, which can move the gradients at and beside Tl and Bi. In our tests it moved some heavy elements' by next to nothing, and Bi's in Bi₂Se₃ by over half.", "The remaining notes are on the crystal's structure and ground state.", "Without spin–orbit coupling, the gap in r²SCAN of a compound of Pb, Bi or Po can be far wider than the real one, as it is in PbTe and Bi₂Te₃.", "With spin–orbit coupling a gap in r²SCAN is usually too narrow, so it needn't be nearer the real one than the gap without."], "caution": "Some of these results are doubtful; see the notes after them.", "values": {"sites": {"Tl": {"Vzz_1e21_V_per_m2": 0.69, "asymmetry": 0.0}, "Bi": {"Vzz_1e21_V_per_m2": 12.8, "asymmetry": 0.0, "Vzz_axis": "along c", "isotope": "209Bi", "quadrupole_coupling_size_MHz": 131, "highest_NQR_line_MHz": 21.8}, "Cd": {"Vzz_1e21_V_per_m2": 4.64, "asymmetry": 0.0}, "F": {"Vzz_1e21_V_per_m2": -4.86, "asymmetry": 0.95}}}, "structure": {"cell": {"a": 6.165, "c": 10.952}, "sites": [["Tl", "2b", 0, 0, 0], ["Bi", "2c", "1/3", "2/3", 0.25], ["Cd", "2d", "2/3", "1/3", 0.25], ["F", "12i", 0.0038, 0.3775, 0.6441]], "relaxed_in": "r²SCAN", "starting_structure": "a calculated one from the Alexandria database"}, "ground_state": {"method": "r²SCAN", "program": "dft", "energy_above_hull_meV_per_atom": 95, "magnetic_order": "none"}, "notes_on_the_results": {"notes": ["By Löwdin's projections, Bi's p orbital along the axis of Vzz holds 0.39 electrons, and the two across it 0.43 each on average. These counts move charge from anions to cations, so they compare only between sites with like neighbours, and to about 0.03 electron. In our tests an imbalance of under 0.2 electron followed the gradient poorly.", "Where the asymmetry is near 1, Vzz's sign and axis say little."]}, "run_times": {"this_property": ["r²SCAN single point with electric field gradients (18 atoms, 144 k-points, 800 eV cutoff): 67 s on 4 vCPUs (Intel Xeon).", "r²SCAN single point (18 atoms, 144 k-points): 35 s on 4 vCPUs (Intel Xeon).", "Together these used 6.8 vCPU-minutes."]}}